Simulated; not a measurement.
{"reaction": "HfCl(NH2)3 → Hf(NH2)3 + Cl", "what": "Loss of Cl from triamidochlorohafnium as a radical, in the gas", "ligands": {"NH2": "amido"}, "about": "Each species is calculated as one uncharged molecule in vacuum, in its lowest form found, whatever its form in a real solid, liquid or vapour. Molecules are chosen to fill series, and some have never been made.", "series": ["Loss of Cl from MCl(NH2)3 as a radical, in the gas", "Loss of X from Hf(NH2)3X as a radical, in the gas", "Loss of Cl from HfClZ3 as a radical, in the gas", "Loss of Cl from HfClₙ(NH2)₄₋ₙ as a radical, in the gas"], "method": {"program": "The DFT code, in Gaussian basis sets, with all electrons and scalar relativity (X2C).", "structures": "Shapes, conformers and spins were searched with the learned potential OrbMol-v2. The lowest few of each spin were then relaxed in PBE0-D3(BJ), which also gave the harmonic vibrations. That used x2c-TZVPPall on C and H, and the energies' basis on other atoms.", "energies": "Single points on those structures, each with a search for lower electronic states, in x2c-TZVPPall (quadruple zeta from K on) with added diffuse functions, and with no counterpoise correction. Open shells are unrestricted, and so is a singlet where that lowers it. Each species has the spin that is lowest in ωB97M-V, which is the main method. ωB97M(2) is a double hybrid. Its second-order term can fail badly for a partly filled d shell, above all in the first row.", "CCSD(T)": "On restricted Hartree–Fock orbitals, in x2c-TZVPPall, plus MP2's change on going to x2c-QZVPPall with added diffuse functions. Hf to Hg instead have cc-pwCVTZ-PP and cc-pwCVQZ-PP, with core potentials. The valence is correlated, with any shells just under it, and the rest is frozen. It isn't extrapolated to a complete basis.", "thermal_terms": "An ideal gas at 1 bar, of rigid rotors with PBE0-D3(BJ)'s unscaled harmonic vibrations. The entropy of modes under about 100 cm⁻¹ is damped by Grimme's formula. Only one conformer counts, so entropies and free energies of floppy molecules are rough. All the methods share these terms, and the spin–orbit shift.", "charges_and_bond_orders": "Intrinsic charges and spin populations come from the DFT code's own form of intrinsic atomic orbitals, and bond orders are Wiberg–Mayer indices in similar orbitals.", "spin_orbit_coupling": "Its shift is that of self-consistent two-component PBE0, in a triple-zeta basis with spin–orbit core potentials on heavy atoms. A light degenerate radical has its first-order lowering instead, and a free F, Cl or Br atom has its hydride's shift plus that lowering (an atom's from the DFT code's built-in PBE atom)."}, "check_against_measurements": "This reaction counts as unchecked, as the check had too few cases like it. On 30 measured transition metals' bond enthalpies (nearly all to F, Cl or methyl, and none of them to Zr or Hf), ωB97M-V is off by a mean of 18 kJ/mol (4.8%), and passes the marks that were set beforehand.", "check_of_the_search": "Of 139 random reactions that were searched again, with 2.5 times the effort and other random starts, 0 of 263 species and 2 of 32 saddles came out over 4 kJ/mol lower. The largest fall in a barrier was 41 kJ/mol (13%). The reaction enthalpies moved by a mean of 0.1 kJ/mol (0.04%). That leaves out 1 whose repeat hadn't ended.", "products_less_reactants": {"enthalpy_at_298_K_kJ_per_mol": {"ωB97M-V": 535.0, "PBE0-D3(BJ)": 522.8, "r²SCAN-D4": 527.1, "ωB97M(2)": 530.8, "CCSD(T)": 527.3}, "agreement": "The 5 values agree on its sign. They span 12 kJ/mol, or 2% of ωB97M-V's.", "its_parts_kJ_per_mol": {"ωB97M-V electronic energy": 542.5, "spin–orbit shift": -3.6, "PBE0-D3(BJ) zero-point energy": -7.6, "heating to 298 K": 3.6}, "PBE0-D3(BJ)_entropy_at_298_K_J_per_mol_K": 135, "ωB97M-V_Gibbs_energy_at_1_bar_kJ_per_mol": {"298 K": 495, "500 K": 468, "700 K": 441}, "D3(BJ)_dispersion's_part_of_PBE0's_value_kJ_per_mol": 6.6}, "the_broken_bond_in_PBE0-D3(BJ)": {"ligand": "Cl", "distances_Å": {"Hf–Cl": 2.369}, "bond_order": 0.9, "relaxed_force_constant_N_per_m": 210, "ligand's_intrinsic_charge_e": -0.44, "ligand's_Bader_charge_e": -0.7, "electronic_energy_to_part_the_unrelaxed_fragments_kJ_per_mol": 552, "their_relaxation_afterwards_kJ_per_mol": {"the rest": -23, "the ligand": 0}}, "ceilings_on_the_rate": {"method": "A rough ceiling, as no path was searched: the equilibrium constant, times the rate at which the two products would rejoin if every collision of hard spheres 5 Å across did so, and at most kT/h. A barrier to rejoining, a change of spin or the need to line up makes the real rate lower, perhaps by powers of ten. It's the forward rate alone, in the high-pressure limit, so a small molecule at a reactor's pressure can be far slower, and a surface far faster. The rates aren't checked against measurements, and an error of 10 kJ/mol changes one 8-fold at 300 °C. The methods share their entropies, whose error can be tenfold too, and isn't in the spread.", "200 °C": {"log10_of_the_rate_per_s": {"ωB97M-V": -42.2, "PBE0-D3(BJ)": -40.8, "r²SCAN-D4": -41.3, "ωB97M(2)": -41.7, "CCSD(T)": -41.3}, "spread_across_methods_in_powers_of_ten": 1.3, "in_ωB97M-V": {"set_by": "the products' parting", "ΔH_kJ_per_mol": 535, "log10_of_the_prefactor_of_exp(−ΔH/RT)_per_s": 16.9}}, "300 °C": {"log10_of_the_rate_per_s": {"ωB97M-V": -31.9, "PBE0-D3(BJ)": -30.8, "r²SCAN-D4": -31.2, "ωB97M(2)": -31.5, "CCSD(T)": -31.2}, "spread_across_methods_in_powers_of_ten": 1.1, "in_ωB97M-V": {"set_by": "the products' parting", "ΔH_kJ_per_mol": 535, "log10_of_the_prefactor_of_exp(−ΔH/RT)_per_s": 16.9}}, "400 °C": {"log10_of_the_rate_per_s": {"ωB97M-V": -24.7, "PBE0-D3(BJ)": -23.8, "r²SCAN-D4": -24.1, "ωB97M(2)": -24.4, "CCSD(T)": -24.1}, "spread_across_methods_in_powers_of_ten": 0.9, "in_ωB97M-V": {"set_by": "the products' parting", "ΔH_kJ_per_mol": 535, "log10_of_the_prefactor_of_exp(−ΔH/RT)_per_s": 16.8}}}, "species": [{"species": "HfCl(NH2)3", "name": "triamidochlorohafnium", "formula": "H6ClHfN3", "spin": "singlet", "starts_relaxed": {"by the learned potential": 32, "by DFT, until clearly higher": 1}, "in_PBE0-D3(BJ)": {"bonds_to_the_centre": [{"ligand": "Cl", "count": 1, "distances_Å": {"Hf–Cl": 2.369}, "bond_order": 0.9, "relaxed_force_constant_N_per_m": 210, "ligand's_intrinsic_charge_e": -0.44}, {"ligand": "NH2", "count": 3, "distances_Å": {"Hf–N": 2.012}, "bond_order": 1.08, "relaxed_force_constant_N_per_m": 335, "ligand's_intrinsic_charge_e": -0.33}], "angles_degrees": {"Cl–Hf–N": [112], "N–Hf–N": [107]}, "centre's_charge_e": {"intrinsic": 1.43, "Bader": 2.5}, "dipole_moment_D": 2.72, "highest_filled_level_eV": -7.42, "orbital_gap_eV": 6.85, "zero_point_energy_kJ_per_mol": 197.5, "entropy_at_298_K_J_per_mol_K": 399, "strongest_harmonic_infrared_bands_[cm⁻¹,km/mol]": [[464, 339], [499, 99], [630, 305], [1541, 149], [3570, 118]], "atoms_Å": "Hf 0.000 0.000 0.000; Cl -1.571 1.739 0.341; N 0.453 -0.949 1.715; H 1.379 -1.131 2.072; H -0.224 -1.255 2.401; N -0.685 -1.395 -1.278; H -0.704 -2.392 -1.123; H -1.144 -1.196 -2.157; N 1.730 0.693 -0.759; H 2.218 1.513 -0.427; H 2.212 0.337 -1.571"}}, {"species": "Hf(NH2)3", "name": "triamidohafnium", "formula": "H6HfN3", "spin": "doublet", "⟨S²⟩_in_ωB97M-V": 0.752, "starts_relaxed": {"by the learned potential": 32, "by DFT, until clearly higher": 1}, "in_PBE0-D3(BJ)": {"bonds_to_the_centre": [{"ligand": "NH2", "count": 3, "distances_Å": {"Hf–N": 2.018}, "bond_order": 1.1, "relaxed_force_constant_N_per_m": 322, "ligand's_intrinsic_charge_e": -0.36}], "angles_degrees": {"N–Hf–N": [120]}, "centre's_charge_e": {"intrinsic": 1.08, "Bader": 1.94}, "centre's_intrinsic_spin_population": 1.04, "dipole_moment_D": 0.0, "highest_filled_level_eV": -4.08, "orbital_gap_eV": 2.98, "zero_point_energy_kJ_per_mol": 189.9, "entropy_at_298_K_J_per_mol_K": 369, "strongest_harmonic_infrared_bands_[cm⁻¹,km/mol]": [[444, 263], [627, 288], [1546, 144], [3559, 82], [3647, 62]], "atoms_Å": "Hf 0.000 0.000 0.000; N -0.732 -1.171 1.472; H -0.444 -2.117 1.682; H -1.452 -0.916 2.134; N 1.453 -0.697 -1.216; H 1.886 -1.609 -1.165; H 1.884 -0.196 -1.980; N -0.722 1.868 -0.256; H -0.422 2.531 -0.958; H -1.451 2.308 0.290"}}, {"species": "Cl", "name": "chlorine atom", "formula": "Cl", "smiles": "[Cl]", "spin": "doublet", "⟨S²⟩_in_ωB97M-V": 0.752}], "run_times": ["search over shapes, conformers and spins, with the learned potential OrbMol-v2, 2 runs (10 to 11 atoms): 56 to 74 s each on 4 vCPUs (AMD EPYC).", "PBE0-D3(BJ) relaxations and vibrations, in the DFT code (11 atoms): 159 s on 8 vCPUs (AMD EPYC).", "single points in four functionals, with PBE0's charges and bond orders, in the DFT code (11 atoms): 72 s on 8 vCPUs (AMD EPYC).", "PBE0-D3(BJ) relaxations and vibrations, in the DFT code, 2 runs (1 to 10 atoms): 5 to 465 s each on 4 vCPUs (AMD EPYC, Intel Xeon).", "single points in four functionals, with PBE0's charges and bond orders, in the DFT code, 2 runs (1 to 10 atoms): 7 to 149 s each on 4 vCPUs (AMD EPYC, Intel Xeon).", "PBE0 single points without and with spin–orbit coupling, in the DFT code, 3 runs (2 to 11 atoms): 3 to 65 s each on 4 vCPUs (AMD EPYC).", "CCSD(T) in a triple-zeta basis, and MP2 in a quadruple-zeta one, in the DFT code, 2 runs (10 to 11 atoms): 71 to 246 s each on 16 vCPUs (AMD EPYC).", "CCSD(T) in a triple-zeta basis, and MP2 in a quadruple-zeta one, in the DFT code (1 atoms): 4 s on 4 vCPUs (AMD EPYC).", "PBE0-D3(BJ) single points of the two unrelaxed fragments, in the DFT code (10 atoms): 18 s on 4 vCPUs (AMD EPYC)."]}